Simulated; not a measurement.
{"formula": "Rh3Ir3Pt", "space_group": "R-3", "property": "electric field gradients and quadrupole couplings", "method": {"name": "r²SCAN", "program": "dft", "known_error": "These runs use's own PAW data, which differ from the ground state's."}, "notes": ["The gradients are for atoms at rest. Vzz is the tensor's principal value of largest size. A coupling is the size of eQVzz/h, for the isotope's tabulated quadrupole moment Q (Stone, IAEA, INDC(NDS)-0833, 2021).", "Spin–orbit coupling is left out, which can move the gradients at and beside Ir and Pt. In our tests it moved some heavy elements' by next to nothing, and Bi's in Bi₂Se₃ by over half.", "We haven't compared a gradient at Pt with measurement, so the known error doesn't cover it."], "caution": "Some of these results are doubtful; see the notes after them.", "structure": {"cell": {"a": 7.179, "c": 13.307}, "sites": [["Rh", "18f", 0.0439, 0.2368, 0.4174], ["Ir", "18f", 0.0487, 0.2371, 0.918], ["Pt", "6c", 0, 0, 0.2492]], "relaxed_in": "r²SCAN", "starting_structure": "a calculated one from the Alexandria database"}, "values": {"sites": {"Rh": {"Vzz_1e21_V_per_m2": 1.72, "asymmetry": 0.5}, "Ir": {"Vzz_1e21_V_per_m2": -1.45, "asymmetry": 0.93, "Vzz_axis": "towards a neighbouring Ir", "isotope": "191Ir", "quadrupole_coupling_size_MHz": 28.5, "highest_NQR_line_MHz": 16.2}, "Pt": {"Vzz_1e21_V_per_m2": 0.12, "asymmetry": 0.0}}}, "ground_state": {"method": "r²SCAN", "program": "dft", "energy_above_hull_meV_per_atom": 36, "magnetic_order": "none"}, "notes_on_the_results": {"notes": ["By Löwdin's projections in the DFT code, Ir's d orbitals hold 7.84 electrons, and dxy + dx²−y² − (dxz + dyz)/2 − dz² is +0.01, with z along the axis of Vzz. These counts move charge from anions to cations, so they compare only between sites with like neighbours, and to about 0.03 electron. A positive imbalance makes Vzz more positive, but uneven p orbitals, which aren't counted, often outweigh it.", "The gradient at Pt is what is left of large parts that cancel.", "The gradient at Ir is less sure than the known error says.", "At Rh and Pt, a coarser mesh of k-points may change the gradient by up to a quarter, or by 0.04 × 10²¹ V/m² where it is small.", "Where the asymmetry is near 1, Vzz's sign and axis say little."]}, "run_times": {"this_property": ["r²SCAN single point with electric field gradients (14 atoms, 1,125 k-points): 55 s on 16 vCPUs (Intel Xeon).", "r²SCAN single point with electric field gradients on a coarser k-mesh as a check (14 atoms, 484 k-points): 1.7 min on 4 vCPUs (Intel Xeon).", "r²SCAN single point (14 atoms, 484 k-points): 19 s on 16 vCPUs (Intel Xeon).", "Together these used 27 vCPU-minutes."]}}